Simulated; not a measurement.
{"formula": "K2PrZr(PO4)3", "space_group": "P2_13", "property": "refractive index and optical absorption", "method": {"name": "r²SCAN by independent particles, moved to HSE06's gap, without excitons, local fields, phonons or spin–orbit coupling", "program": "our DFT code", "known_error": "We have no test with 4f electrons held in the core, and in our tests on 54 other crystals with direct gaps over 1.2 eV, it missed the refractive index measured below the gap by 3% on average."}, "notes": ["The 4f electrons of Pr are held in the core, so every transition from or to them is missing, and the real crystal can absorb light below these onsets.", "The onsets share the error of HSE06's gap. In our tests on 19 crystals other than halides to which it gave over 6 eV, HSE06 missed the measured gap, mostly an edge of absorption, by 0.65 eV on average, and was usually too narrow.", "The remaining notes are on the crystal's structure and ground state.", "Pr is calculated as trivalent, with its 4f electrons held in the core, so their moment and levels are left out. Its PAW file is pslibrary's, regenerated with an added f projector that was set by agreement with VASP.", "Pr's filled 4f level can really lie above the anions' bands, and narrow the gap greatly.", "The gap in r²SCAN is usually too narrow, unless a real 4f level lies inside it."], "values": {"refractive_index_at_long_wavelengths": 1.63, "electronic_permittivity": 2.66, "refractive_index_at_589_nm": 1.65, "abbe_number": 55, "onset_of_direct_absorption_at_1_per_μm_eV": 6.47, "onset_above_band_gap_eV": 0.03, "onset_of_direct_absorption_at_10_per_μm_eV": 6.63, "direct_absorption_at_589_nm_per_μm": 0, "efficiency_of_an_ideal_solar_cell_0.5_μm_thick_by_direct_absorption_percent": 0.0}, "structure": {"cell": {"a": 10.525}, "sites": [["K", "4a", 0.0742, 0.0742, 0.0742], ["K", "4a", 0.3054, 0.3054, 0.3054], ["Pr", "4a", 0.5748, 0.5748, 0.5748], ["Zr", "4a", 0.8541, 0.8541, 0.8541], ["P", "12b", 0.045, 0.7514, 0.1175], ["O", "12b", 0.0078, 0.4806, 0.7062], ["O", "12b", 0.0132, 0.1258, 0.3399], ["O", "12b", 0.0257, 0.855, 0.2167], ["O", "12b", 0.0864, 0.1883, 0.7368]], "relaxed_in": "r²SCAN", "starting_structure": "a calculated one from the Materials Project"}, "ground_state": {"method": "r²SCAN", "program": "our DFT code", "energy_above_hull_meV_per_atom": 25, "magnetic_order_without_4f_moments": "none"}, "notes_on_the_results": {"notes": ["Every transition is moved up by 1.20 eV, which makes the least direct gap 6.44 eV, as in HSE06. That is also its band gap.", "The transition across r²SCAN's least direct gap, at X, is weak: its Kane energy 2|p|²/m is 0.02 eV, as a mean over polarisations. Several states lie at each end, and the Kane energy is summed over those at one end. The first transition at that point whose mean Kane energy is 1 eV or more lies 0.34 eV higher.", "Up to 13 eV, the mean ε₂, smoothed by 0.1 eV, has peaks of 2.6 at 7.0 eV, 1.9 at 8.3 eV and 3.2 at 11.0 eV."]}, "run_times": {"this_property": ["Our DFT code, HSE06 single point with band energies (76 atoms, 4 k-points, bands at 2 k-points): 6.6 min on 32 vCPUs (Intel Xeon).", "Our DFT code, r²SCAN single point with independent-particle optics (76 atoms, 3×3×3 k-mesh, 536 bands, k·p interpolation between the k-points): 2.7 min on 16 vCPUs (Intel Xeon).", "Our DFT code, r²SCAN single point with independent-particle optics (76 atoms, 3×3×3 k-mesh, 1 k-point for the optics, 188 empty bands): 1.7 min on 16 vCPUs (Intel Xeon).", "Together these used 4.7 vCPU-hours."]}}